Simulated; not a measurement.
{"formula": "TlPbGaS3", "space_group": "Cmcm", "property": "effective masses", "method": {"name": "r²SCAN+rVV10 without spin–orbit coupling or phonons, as the bare bands' conductivity masses, averaged over each edge's carriers at 300 K", "program": "The DFT code and BoltzTraP2 26.3.1", "known_error": "Without spin–orbit coupling, masses in compounds of Tl, Pb, Bi, Po or At can be far off, and in our tests on two lead chalcogenides were about four times the measured ones or more."}, "notes": ["A carrier's mass is the harmonic mean over directions.", "The distance to the next band is the least at one k-point, among the states within 0.1 eV of the edge.", "Spin–orbit coupling on its heavy atoms can change the masses markedly.", "Coordinates of k are in the reciprocal axes of the conventional cell.", "The remaining notes are on the crystal's structure and ground state.", "With spin–orbit coupling a gap in r²SCAN+rVV10 is usually too narrow, so it needn't be nearer the real one than the gap without."], "caution": "The crystal's structure or ground state is in some doubt; see the notes after the results.", "values": {"electron_mass_mₑ": 0.41, "electron_masses_by_direction_mₑ": {"along a": 0.24, "along c": 0.5, "along b": 0.87}, "electron_density_of_states_mass_mₑ": 0.68, "effective_density_of_conduction_states_at_300_K_per_cm3": 1.4e+19, "conduction_bottom_at": "near k = (0, 0.33, 0)", "distance_to_the_next_conduction_band_eV": 0.22, "hole_mass_mₑ": 0.54, "hole_masses_by_direction_mₑ": {"along a": 0.45, "along c": 0.51, "along b": 0.72}, "hole_density_of_states_mass_mₑ": 1.3, "effective_density_of_valence_states_at_300_K_per_cm3": 3.6e+19, "valence_top_at": "zone-boundary point k = (0, 1, 0)", "distance_to_the_next_valence_band_eV": 0.21}, "structure": {"cell": {"a": 3.946, "b": 14.066, "c": 11.505}, "sites": [["Tl", "4c", 0, 0.2595, 0.25], ["Pb", "4a", 0, 0, 0], ["Ga", "4c", 0, 0.5505, 0.25], ["S", "4c", 0, 0.9503, 0.25], ["S", "8f", 0, 0.3627, 0.5872]], "relaxed_in": "r²SCAN+rVV10", "starting_structure": "a calculated one from the Open Quantum Materials Database"}, "ground_state": {"method": "r²SCAN+rVV10", "program": "dft", "energy_above_hull_meV_per_atom": 94, "magnetic_order": "none"}, "notes_on_the_results": {"notes": ["The remaining notes are on the crystal's structure and ground state.", "Spin–orbit coupling narrows the gap in r²SCAN+rVV10 little, if at all. In our tests on such compounds of Pb, Bi or Po, that gap was typically 20 to 30% narrower than HSE06's, which may itself be too wide."]}, "run_times": {"this_property": ["r²SCAN+rVV10 single point with band energies, 6 runs (12 atoms, 40 k-points): from 9 s (bands at 48 k-points) to 20 s (bands at 250 k-points) on 16 vCPUs (Intel Xeon), summing to 98 s.", "BoltzTraP2, band interpolation and Boltzmann transport (12 atoms, 4 bands, 727 irreducible k-points): 21 s on 4 vCPUs (AMD EPYC).", "Together these used 28 vCPU-minutes."]}}